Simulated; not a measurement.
{"material": "Cu(001) on NbO(110) (niobium monoxide structure)", "family": "metal films on metallic oxides", "design": {"metal": "Cu(001)", "substrate": "NbO(110)"}, "interface": "Cu(001) on NbO(110) (niobium monoxide structure)", "metal_structure": "fcc", "model": "A clean film on a clean face, at 0 K. It is strained to a common cell with at least six of its atoms to a layer, and never to a smaller one or a multiple of that, even where the two lattices match, so it usually meets the face at many different sites. The work of adhesion is the work to part them, or twice the metal's surface energy if that is less. The contact angle follows from it by the Young–Dupré equation.", "method": "r²SCAN+rVV10 with PAW at 450 eV, in the DFT code. The learned potential PET-MAD searched for the face's reconstruction and the film's placing, and DFT relaxed the lowest that it found, with the ceramic's lower half held and the film's outer layers rigid. There is no dipole correction. Each material's crystal and surface energy, and an insulator's band edges, were calculated once beforehand, and aren't among this design's timed runs.", "check_against_measurements": {"summary": "No measurement of wetting was found for these crystals, so the values are unchecked. On insulating oxides and halides, the same method's changes were 0.73 J/m² off, against 0.84 for predicting none.", "properties": {}}, "caution": "Some of these results are doubtful; see the notes after them.", "work_of_adhesion_J_per_m2": 2.66, "work_to_part_J_per_m2": 2.66, "work_to_part_before_sides_relax_J_per_m2": 2.86, "work_to_part_by_PET_MAD_J_per_m2": 2.11, "given_back_as_sides_relax_J_per_m2": {"film": 0.17, "ceramic": 0.03}, "contact_angle_degrees": 71, "metal_surface_energy_J_per_m2": 2.02, "ceramic_surface_energy_mean_of_both_faces_J_per_m2": 2.82, "first_layer_above_highest_ceramic_atom_angstrom": 1.91, "first_layer_to_nearest_ceramic_atom": {"Cu–Nb": {"least_angstrom": 2.42, "mean_angstrom": 2.85, "film_atoms": 12, "film_atoms_near_the_least": 6, "near_means_within_angstrom": 0.35}, "Cu–O": {"least_angstrom": 2.01, "mean_angstrom": 2.82, "film_atoms": 12, "film_atoms_near_the_least": 4, "near_means_within_angstrom": 0.35}}, "in_the_top_angstrom_of_a_cell_of_the_bare_face": "1 Nb and 1 O", "area_angstrom2": 75.1, "film_principal_strains": [0.0235, -0.035], "angle_as_laid_between_film_shortest_in_plane_bond_and_face_shortest_repeat_degrees": 11.4, "k_mesh": [4, 3, 1], "crystals": ["NbO is indexed in Pm-3m, with a = 4.208 Å, as DFT relaxed it. It started from the Crystallography Open Database's entry 1010410, which PET-MAD relaxed first."], "structure_relaxed_by_PET_MAD": {"cell_angstrom": [[-5.952, 4.208, 0.0], [-5.952, -8.417, 0.0], [0.0, 0.0, 25.744]], "elements": ["Nb", "Nb", "Nb", "Nb", "Nb", "Nb", "O", "O", "O", "O", "O", "O", "Nb", "Nb", "Nb", "O", "O", "O", "Nb", "Nb", "Nb", "Nb", "Nb", "Nb", "O", "O", "O", "O", "O", "O", "Nb", "Nb", "Nb", "O", "O", "O", "Nb", "Nb", "Nb", "Nb", "Nb", "Nb", "O", "O", "O", "O", "O", "O", "Nb", "Nb", "Nb", "O", "O", "O", "Cu", "Cu", "Cu", "Cu", "Cu", "Cu", "Cu", "Cu", "Cu", "Cu", "Cu", "Cu", "Cu", "Cu", "Cu", "Cu", "Cu", "Cu", "Cu", "Cu", "Cu", "Cu", "Cu", "Cu", "Cu", "Cu", "Cu", "Cu", "Cu", "Cu", "Cu", "Cu", "Cu", "Cu", "Cu", "Cu", "Cu", "Cu", "Cu", "Cu", "Cu", "Cu", "Cu", "Cu", "Cu", "Cu", "Cu", "Cu"], "positions_angstrom": [[-4.476, -6.314, 5.609], [-4.476, 2.104, 5.609], [-4.476, -2.105, 5.609], [-7.428, -2.103, 5.612], [-7.428, -6.312, 5.612], [-7.428, 2.105, 5.612], [-7.453, -4.209, 5.503], [-1.502, -0.0, 5.503], [-7.453, -0.0, 5.503], [-10.401, -4.209, 5.5], [-4.45, -0.001, 5.5], [-4.45, -4.209, 5.5], [-8.928, -4.21, 6.93], [-2.976, -0.001, 6.93], [-8.928, -0.001, 6.93], [-5.951, -2.105, 7.029], [-5.951, -6.314, 7.029], [-5.951, 2.103, 7.029], [-7.44, -2.104, 8.488], [-7.44, -6.313, 8.488], [-1.488, -2.104, 8.488], [-4.464, -6.313, 8.488], [-4.464, 2.104, 8.488], [-4.464, -2.104, 8.488], [-10.416, -4.208, 8.488], [-4.464, -0.0, 8.488], [-4.464, -4.208, 8.488], [-7.44, -4.208, 8.488], [-1.488, -0.0, 8.488], [-7.44, -0.0, 8.488], [-5.956, -4.161, 9.979], [-0.0, 0.001, 9.98], [-5.945, -0.058, 9.976], [-8.92, -2.112, 9.96], [-2.981, 2.106, 9.975], [-2.984, -2.096, 9.974], [-10.359, -2.123, 11.553], [-4.436, 2.092, 11.58], [-4.452, -2.096, 11.589], [-7.467, -2.111, 11.575], [-7.481, -6.312, 11.575], [-1.562, -2.094, 11.585], [-7.409, -4.203, 11.486], [-1.42, -0.0, 11.499], [-7.389, -0.001, 11.434], [-10.503, -4.219, 11.521], [-4.511, -0.013, 11.502], [-4.522, -4.211, 11.458], [-8.941, -4.336, 12.849], [-2.96, 0.128, 12.861], [-8.922, -0.007, 12.773], [-5.973, -2.117, 12.861], [-5.913, -6.229, 12.757], [-5.991, 2.004, 12.783], [-6.38, -0.954, 14.678], [-9.367, 1.196, 14.908], [-8.825, -1.431, 14.834], [-8.291, -3.784, 15.123], [-11.819, 0.78, 14.737], [-11.279, -1.686, 14.661], [-10.778, -4.122, 14.94], [-10.306, -6.567, 14.632], [-13.824, -2.022, 14.653], [-13.291, -4.461, 14.947], [-6.937, 1.526, 14.582], [-9.869, 3.577, 15.018], [-5.407, 0.46, 16.566], [-8.319, 2.523, 16.677], [-7.82, 0.098, 16.547], [-7.303, -2.318, 16.68], [-10.857, 2.16, 16.678], [-10.34, -0.291, 16.58], [-9.85, -2.699, 16.693], [-9.357, -5.241, 16.665], [-12.752, -0.659, 16.613], [-12.298, -3.045, 16.631], [-11.817, -5.572, 16.617], [-14.783, -3.391, 16.638], [-6.357, -0.972, 18.464], [-9.333, 1.132, 18.464], [-8.837, -1.322, 18.464], [-8.341, -3.777, 18.464], [-11.812, 0.782, 18.464], [-11.316, -1.673, 18.464], [-10.82, -4.128, 18.464], [-10.324, -6.583, 18.464], [-13.796, -2.024, 18.464], [-13.3, -4.479, 18.464], [-6.853, 1.483, 18.464], [-9.829, 3.587, 18.464], [-5.365, 0.431, 20.244], [-8.341, 2.535, 20.244], [-7.845, 0.08, 20.244], [-7.349, -2.374, 20.244], [-10.82, 2.185, 20.244], [-10.324, -0.27, 20.244], [-9.828, -2.725, 20.244], [-9.333, -5.18, 20.244], [-12.804, -0.621, 20.244], [-12.308, -3.076, 20.244], [-11.812, -5.531, 20.244], [-14.788, -3.427, 20.244]]}, "structure_relaxed_by_DFT": {"cell_angstrom": [[-5.952, 4.208, 0.0], [-5.952, -8.417, 0.0], [0.0, 0.0, 25.744]], "elements": ["Nb", "Nb", "Nb", "Nb", "Nb", "Nb", "O", "O", "O", "O", "O", "O", "Nb", "Nb", "Nb", "O", "O", "O", "Nb", "Nb", "Nb", "Nb", "Nb", "Nb", "O", "O", "O", "O", "O", "O", "Nb", "Nb", "Nb", "O", "O", "O", "Nb", "Nb", "Nb", "Nb", "Nb", "Nb", "O", "O", "O", "O", "O", "O", "Nb", "Nb", "Nb", "O", "O", "O", "Cu", "Cu", "Cu", "Cu", "Cu", "Cu", "Cu", "Cu", "Cu", "Cu", "Cu", "Cu", "Cu", "Cu", "Cu", "Cu", "Cu", "Cu", "Cu", "Cu", "Cu", "Cu", "Cu", "Cu", "Cu", "Cu", "Cu", "Cu", "Cu", "Cu", "Cu", "Cu", "Cu", "Cu", "Cu", "Cu", "Cu", "Cu", "Cu", "Cu", "Cu", "Cu", "Cu", "Cu", "Cu", "Cu", "Cu", "Cu"], "positions_angstrom": [[-4.476, -6.314, 5.609], [-4.476, 2.104, 5.609], [-4.476, -2.105, 5.609], [-7.428, -2.103, 5.612], [-7.428, -6.312, 5.612], [-7.428, 2.105, 5.612], [-7.453, -4.209, 5.503], [-1.502, -0.0, 5.503], [-7.453, -0.0, 5.503], [-10.401, -4.209, 5.5], [-4.45, -0.001, 5.5], [-4.45, -4.209, 5.5], [-8.928, -4.21, 6.93], [-2.976, -0.001, 6.93], [-8.928, -0.001, 6.93], [-5.951, -2.105, 7.029], [-5.951, -6.314, 7.029], [-5.951, 2.103, 7.029], [-7.44, -2.104, 8.488], [-7.44, -6.313, 8.488], [-1.488, -2.104, 8.488], [-4.464, -6.313, 8.488], [-4.464, 2.104, 8.488], [-4.464, -2.104, 8.488], [-10.416, -4.208, 8.488], [-4.464, 0.0, 8.488], [-4.464, -4.208, 8.488], [-7.44, -4.208, 8.488], [-1.488, 0.0, 8.488], [-7.44, 0.0, 8.488], [-5.953, -4.194, 9.956], [-0.002, 0.001, 9.95], [-5.948, -0.019, 9.956], [-8.914, -2.114, 9.951], [-2.98, 2.102, 9.962], [-2.992, -2.098, 9.957], [-10.365, -2.113, 11.519], [-4.447, 2.096, 11.55], [-4.454, -2.089, 11.575], [-7.46, -2.12, 11.565], [-7.467, -6.311, 11.542], [-1.535, -2.095, 11.524], [-7.402, -4.211, 11.475], [-1.439, 0.002, 11.456], [-7.391, -0.007, 11.444], [-10.475, -4.215, 11.454], [-4.507, -0.004, 11.477], [-4.505, -4.204, 11.45], [-8.954, -4.293, 12.816], [-2.956, 0.086, 12.832], [-8.919, 0.005, 12.761], [-5.966, -2.131, 12.864], [-5.91, -6.27, 12.744], [-5.998, 2.041, 12.766], [-6.373, -0.928, 14.647], [-9.343, 1.213, 14.886], [-8.807, -1.427, 14.816], [-8.284, -3.772, 15.078], [-11.793, 0.803, 14.694], [-11.25, -1.657, 14.62], [-10.769, -4.112, 14.883], [-10.267, -6.554, 14.593], [-13.799, -2.019, 14.601], [-13.284, -4.457, 14.912], [-6.912, 1.535, 14.574], [-9.85, 3.573, 14.992], [-5.39, 0.472, 16.512], [-8.295, 2.532, 16.636], [-7.803, 0.099, 16.514], [-7.286, -2.32, 16.625], [-10.845, 2.173, 16.628], [-10.323, -0.278, 16.533], [-9.843, -2.697, 16.639], [-9.335, -5.228, 16.607], [-12.734, -0.646, 16.549], [-12.288, -3.038, 16.567], [-11.792, -5.552, 16.56], [-14.771, -3.379, 16.589], [-6.34, -0.963, 18.388], [-9.316, 1.141, 18.388], [-8.82, -1.314, 18.388], [-8.324, -3.769, 18.388], [-11.796, 0.79, 18.388], [-11.3, -1.664, 18.388], [-10.804, -4.119, 18.388], [-10.308, -6.574, 18.388], [-13.78, -2.015, 18.388], [-13.284, -4.47, 18.388], [-6.836, 1.492, 18.388], [-9.812, 3.596, 18.388], [-5.348, 0.44, 20.168], [-8.324, 2.544, 20.168], [-7.828, 0.089, 20.168], [-7.332, -2.366, 20.168], [-10.804, 2.193, 20.168], [-10.308, -0.262, 20.168], [-9.812, -2.716, 20.168], [-9.316, -5.172, 20.168], [-12.788, -0.612, 20.168], [-12.292, -3.067, 20.168], [-11.796, -5.522, 20.168], [-14.772, -3.418, 20.168]]}, "notes_on_the_results": {"known_limit": "There is no Hubbard U, and no spin unless the metal is a magnet, so the oxide's metal ions at the cut face may be poorly described. "}, "run_times": ["search of a film's placings with PET-MAD (102 atoms): 50 s on 16 vCPUs (AMD EPYC).", "r²SCAN+rVV10 relaxation of a slab, 5 runs (48 to 102 atoms): 28 to 579 s each on 16 vCPUs (AMD EPYC)."]}